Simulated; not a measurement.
{"formula": "Ir3Pt", "space_group": "R-3m", "property": "Bader charges", "method": {"name": "r²SCAN, with Bader's analysis of the density", "program": "our DFT code", "known_error": "In our tests on over 100 crystals, our DFT code's and VASP's mean charges of an element differed by 0.01 e in the median, and by about 0.3 e at most, in perchlorates, where our DFT code's match a calculation with all the electrons."}, "notes": ["A Bader charge is not an oxidation state: in a salt it's usually smaller, and in an alloy it also counts how the atoms share the space.", "Our own script averages the atoms' charges, and gives any maximum of the density on a bond between two like atoms of a non-metal or metalloid to those atoms.", "Electrons between the atoms, as in an electride, count as an atom's unless the density has a maximum there.", "The values leave out spin–orbit coupling."], "caution": "The crystal's structure or ground state is in some doubt; see the notes after the results.", "structure": {"cell": {"a": 2.736, "c": 26.802}, "sites": [["Ir", "3a", 0, 0, 0], ["Ir", "6c", 0, 0, 0.2521], ["Pt", "3b", 0, 0, 0.5]], "relaxed_in": "r²SCAN", "starting_structure": "a calculated one from the Alexandria database"}, "values": {"mean_charges_e": {"Ir": 0.03, "Pt": -0.1}, "mean_basin_volumes_Å3": {"Ir": 14.3, "Pt": 14.9}}, "ground_state": {"method": "r²SCAN", "program": "our DFT code", "energy_above_hull_meV_per_atom": 35, "magnetic_order": "none"}, "notes_on_the_results": {"notes": ["The remaining notes are on the crystal's structure and ground state.", "Learned potentials relaxed some other structures of this formula and put them higher, and DFT didn't calculate them, so one may still be lower."]}, "run_times": {"this_property": ["Our DFT code, r²SCAN single point with Bader charges (4 atoms, 3,456 k-points): 19 s on 4 vCPUs (AMD EPYC)."]}}